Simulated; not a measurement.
{"formula": "CaMoO4", "space_group": "I4_1/a", "property": "the optical frequencies, with the atoms that move in each", "method": {"name": "lattice dynamics at Γ, starting from the crystal as relaxed in PBE+D3", "program": "our DFT code", "run_in": "PBE+D3", "as_run": ["Our DFT code calculated the vibrations at Γ by perturbation theory in PBE+D3, for the relaxed crystal."], "in_general": "The harmonic frequencies at the zone centre of the primitive cell are calculated in the ground state's own method and magnetic order, for a metal or an insulator. They leave out the longitudinal shift, anharmonicity and the rest of the zone, so they can't show that a crystal is stable. Against 15 or more crystals' measurements, r²SCAN's and HSE06's highest frequency was typically 2 or 3% off, more if soft. Our DFT code gives the force constants, or VASP the forces on displaced atoms, from which our own scripts take them. The scripts impose the crystal's symmetry and the acoustic sum rule, and find the modes."}, "notes": ["Our DFT code calculated the vibrations at Γ by perturbation theory in PBE+D3, for the relaxed crystal."], "structure": {"origin_choice": 2, "cell": {"a": 5.235, "c": 11.433}, "sites": [["Ca", "4a", 0, 0.25, 0.125], ["Mo", "4b", 0, 0.25, 0.625], ["O", "16f", 0.1495, 0.0059, 0.7097]], "relaxed_in": "PBE+D3", "starting_structure": "a measured one from the Crystallography Open Database"}, "values": {"lowest_optical_vibration_at_Γ_in_cm⁻¹": 111, "highest_vibration_at_Γ_without_the_longitudinal_shift_in_cm⁻¹": 871}, "notes_on_the_results": {"notes": ["Optical vibrations at Γ in cm⁻¹, each with the element that has the largest share of its kinetic energy: 111 (73% Mo), 142 (×2, 61% Mo), 146 (×2, 96% O), 183 (×2, 85% Ca), 183 (68% Ca), 194 (×2, 76% Ca), 202 (100% O), 207 (92% Ca), 241 (82% O), 260 (100% O), 261 (×2, 89% O), 303 (×2, 85% O), 311 (100% O), 318 (96% O), 383 (96% O), 392 (×2, 94% O), 416 (100% O), 417 (96% O), 762 (83% O), 781 (×2, 78% O), 782 (×2, 80% O), 831 (78% O), 870 (100% O), 871 (100% O). In a polar crystal these are the transverse frequencies.", "Each element's frequency in cm⁻¹, if one of its atoms moved in every primitive cell, all in step, with the other atoms held, as a root mean square over sites and directions: Ca 188, Mo 385 and O 497. The root mean square of all the frequencies at Γ, with the three acoustic ones as zero, is 442 cm⁻¹."]}, "run_times": {"this_calculation": ["Our DFT code, PBE+D3 DFPT Γ-point phonons with their ground state (12 atoms, 75 k-points): 18 s on 16 vCPUs (Intel Xeon)."]}}